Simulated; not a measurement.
{"formula": "Cu6Au5In", "space_group": "Cmmm", "property": "orbital make-up of the electronic states", "method": {"name": "r²SCAN, with Löwdin's projections of the states", "program": "our DFT code", "known_error": "In our tests on 61 crystals, our DFT code and VASP agreed within 0.05 eV on a centre and 1 point on a share nine times in ten, but another choice of orbitals often changes a share by 10 to 60% of itself, and typically moves a centre by 0.1 eV, or by 0.3 for an early metal's d and 0.7 for a metal's p."}, "notes": ["Our DFT code projects the states on free atoms' orbitals, made orthogonal by Löwdin's method, and our own script averages over energy, so counts and shares are approximate.", "A shell's centre is the mean energy of the middle 80% of its filled states, over all its element's atoms, and its marks are the means around their 10% and 90% points. Its count includes its share of the bonds, so a formally empty shell has one too.", "Energies are from the Fermi level, and states are counted down to −12 eV, or −17 for In 5s and In 5p. A shell may have gaps between its marks, so its centre is a mean and needn't be a level. Weight in a distant band can pull a mark far out, and the centre too.", "Densities of states are of both spins, and are converged to about 5%, except beside narrow peaks and in dips. Those at the Fermi level are averaged over about 0.1 eV, so beside a steep edge they take in its tail.", "These states are calculated without spin–orbit coupling, which would split Au 5d and In 5p."], "caution": "Some of these results are doubtful; see the notes after them.", "values": {"filled_shells": {"Cu 3d": {"electrons_per_atom": 9.8, "centre_eV": -2.71, "lower_mark_eV": -4.5, "upper_mark_eV": -1.9}, "Au 5d": {"electrons_per_atom": 9.7, "centre_eV": -4.92, "lower_mark_eV": -6.5, "upper_mark_eV": -2.4}, "In 5s": {"electrons_per_atom": 1.3, "centre_eV": -6.5, "lower_mark_eV": -9.4, "upper_mark_eV": -1.1}, "In 5p": {"electrons_per_atom": 2.7, "centre_eV": -4.1, "lower_mark_eV": -7.6, "upper_mark_eV": -0.6}}, "states_at_the_fermi_level_per_eV_per_atom": 0.29, "mean_states_per_eV_per_atom_in_ranges_from_the_fermi_level": {"−1.5 to 0 eV": 0.33, "−0.3 to 0 eV": 0.3, "0 to 0.3 eV": 0.28, "0 to 1.5 eV": 0.26}, "shares_at_the_fermi_level_percent": {"Cu 3d": 17, "In 5p": 14, "Au 5d": 13, "In 5s": 4, "the rest": 52}, "states_at_the_fermi_level_per_eV_per_atom_of_its_element": {"Cu 3d": 0.1, "Au 5d": 0.088, "In 5s": 0.13, "In 5p": 0.5}}, "structure": {"cell": {"a": 4.073, "b": 12.233, "c": 7.133}, "sites": [["Cu", "4k", 0, 0, 0.2427], ["Cu", "8n", 0, 0.3307, 0.2471], ["Au", "2b", 0.5, 0, 0], ["Au", "4i", 0, 0.1666, 0], ["Au", "4j", 0, 0.165, 0.5], ["In", "2c", 0.5, 0, 0.5]], "relaxed_in": "r²SCAN", "starting_structure": "a calculated one from the Alexandria database"}, "ground_state": {"method": "r²SCAN", "program": "our DFT code", "energy_above_hull_meV_per_atom": 30, "magnetic_order": "none"}, "notes_on_the_results": {"notes": ["Within 1.5 eV of the Fermi level the density of states, per eV and atom and averaged over about 0.1 eV, is highest (0.40) at the lower end of that range. Within 1.5 eV of the Fermi level it is lowest (0.21) at the upper end of that range.", "The rest of the states lies in shells that aren't named, such as most elements' outer s, or in no orbital, as between the atoms. At the Fermi level it is so large that the named shells are a poor description. Most metals' empty p shells aren't projected on, so their neighbours' counts and shares take in part of that weight.", "The remaining notes are on the crystal's structure and ground state.", "The crystal's relaxation began in space group P2/m with 12 atoms in the primitive cell, and ended within 0.03 Å of the higher symmetry of space group Cmmm."]}, "run_times": {"this_property": ["Our DFT code, r²SCAN single point with density of states (12 atoms, 405 k-points, 2,601-point k-mesh for the density of states): 43 s on 16 vCPUs (AMD EPYC)."]}}